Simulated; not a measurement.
{"material": "HfMo₂ on diamond(110)", "family": "contacts to diamond", "design": {"semiconductor": "diamond", "face": "(110)", "contact": "HfMo2", "termination": null}, "name": "HfMo₂ on diamond(110)", "semiconductor": "diamond", "semiconductor_face": "(110)", "contact": "HfMo2", "contact_structure": "relaxed from COD 1522747", "contact_space_group": "Fd-3m", "spin": "none, so any magnetic order is left out", "terminating_element": null, "segregated_element": null, "method": "Periodic cells of alternating semiconductor and contact, each with two interfaces and its own orientation of the contact, which takes the strain. The learned potential PET-MAD chose each cell's endings and arrangement. Our DFT code then relaxed all but the semiconductor's middle in r²SCAN (PAW, 480 eV). A barrier joins r²SCAN's Fermi level to the bulk's HSE06 band edges through the electrostatic potential in that middle, with spin–orbit coupling in the valence edge. It and the interface energy are means of the cell's two interfaces. The interface energy is against the bulk semiconductor and the strained contact, whose strain energy is the learned potential's, at the chemical potentials given, which are in the middle of any range that is left free, and against the pure element for any added atoms. That with no reservoir has each cell at the potentials that favour it least, of those that the two crystals allow. A relaxation has settled once its forces are under 0.12 eV/Å and the next step promises under 0.03 eV, or once they are under 0.35 eV/Å and two steps have gained under 0.03 eV.", "check_against_measurements": {"summary": "This method failed its comparison with measurements on such contacts. Against published hole barriers of 38 contacts on bare or terminated diamond, it was 0.62 eV off (root mean square), and 0.31 eV too high on average. The difference between two contacts or terminations was 0.66 eV off, which ties with the 0.67 eV of predicting none. Compounds and interface energies are unchecked. That comparison came before terminated faces were made to keep their order, and a rerun of most of those cases was no better. The calculated gap is 5.30 eV, against a measured 5.47 (as quoted by Baumann and Nemanich, Journal of Applied Physics 83, 2072, 1998). So these values are this method's, and aren't known to be a real contact's.", "properties": {}}, "notes": ["every interface is clean and at 0 K; the search lets the outer 3 to 4 Å of each crystal mix, which for a reactive metal can take up most or all of the contact, as that may be only 11 Å thick", "the search is short and can miss the lowest arrangement, and the barriers have no image lowering or band bending", "the k-mesh is shifted to leave out the zone's centre, so states at a band's very edge aren't sampled; a negative barrier means that the Fermi level lies in the band, and its size is rough", "VASP supplied the band edges' small steps from the k-mesh to the true extrema, and the spin–orbit shift"], "electron_barrier_eV": 4.22, "hole_barrier_eV": 1.07, "hse06_band_gap_eV": 5.3, "interface_energy_J_per_m2": 3.71, "interface_energy_with_no_reservoir_J_per_m2": 3.77, "values_are": "means over the cells", "cells_without_a_result": 0, "barrier_standard_error_eV": 0.11, "barrier_standard_error_is": "from these cells' scatter", "chemical_potentials_against_the_elements_eV": {"C": 0.0, "Hf": -0.25, "Mo": -0.13}, "cells": [{"contact_face": "(100)", "contact_strains_percent": [0.1, -5.7], "area_angstrom2": 53.8, "formula": "C155Hf16Mo28", "electron_barrier_eV": 4.01, "hole_barrier_eV": 1.29, "interface_energy_J_per_m2": 3.65, "k_mesh": [4, 4, 1], "largest_force_eV_per_angstrom": 0.213, "relaxation_settled": true, "thickest_mixed_layer_angstrom": 0.3, "contact_atoms": 44, "contact_atoms_over_3.6_angstrom_from_the_semiconductors": 28, "structure_from_the_learned_potential": {"lattice_angstrom": [[0.0, 7.121, 0.0], [-7.553, 0.0, 0.0], [-3.328, -1.839, 30.725]], "species": ["Mo", "Mo", "Mo", "Mo", "Hf", "Hf", "Mo", "Mo", "Mo", "Mo", "Hf", "C", "Hf", "C", "C", "C", "C", "C", "C", "C", "C", "C", "C", "C", "C", "C", "C", "C", "C", "C", "C", "C", "C", "C", "C", "C", "C", "C", "C", "C", "C", "C", "C", "C", "C", "C", "C", "C", "C", "C", "C", "C", "C", "C", "C", "C", "C", "C", "C", "C", "C", "C", "C", "C", "C", "C", "C", "C", "C", "C", "C", "C", "C", "C", "C", "C", "C", "C", "C", "C", "C", "C", "C", "C", "C", "C", "C", "C", "C", "C", "C", "C", "C", "C", "C", "C", "C", "C", "C", "C", "C", "C", "C", "C", "C", "C", "C", "C", "C", "C", "C", "C", "C", "C", "C", "C", "C", "C", "C", "C", "C", "C", "C", "C", "C", "C", "C", "C", "C", "C", "C", "C", "C", "C", "C", "C", "C", "C", "C", "C", "C", "C", "C", "C", "C", "C", "C", "C", "C", "C", "C", "C", "C", "C", "C", "C", "C", "C", "C", "C", "C", "C", "C", "C", "C", "C", "C", "Hf", "Hf", "Mo", "Mo", "Mo", "Mo", "Hf", "Hf", "Mo", "Mo", "Mo", "Mo", "Hf", "Hf", "Mo", "Mo", "Mo", "Mo", "Hf", "Hf", "Mo", "Mo", "Mo", "Mo", "Hf", "Hf", "Mo", "Mo", "Mo", "Mo", "Hf", "Hf"], "cartesian_positions_angstrom": [[-4.174, 0.721, -12.209], [-6.111, 2.534, -12.201], [-0.379, 4.331, -12.096], [-2.274, 6.152, -12.085], [-3.194, 3.486, -11.468], [-7.043, 6.963, -10.959], [-5.944, 4.35, -10.118], [-0.396, 2.555, -10.092], [-2.309, 0.859, -10.071], [-4.198, 5.999, -10.023], [-4.918, 1.85, -9.676], [-2.493, 2.965, -9.484], [-1.46, 5.093, -9.203], [-7.441, 3.532, -8.259], [-6.296, 0.782, -8.232], [-0.009, 7.082, -8.205], [-4.986, 7.072, -8.196], [-2.71, 3.478, -8.187], [-5.039, 3.653, -8.164], [-3.784, 4.516, -8.147], [-1.236, 0.835, -8.141], [-3.71, 0.799, -8.116], [-2.478, 7.104, -8.098], [-6.3, 4.434, -8.073], [0.005, 2.669, -6.968], [-6.296, 1.752, -6.963], [-1.246, 1.805, -6.943], [-5.037, 2.646, -6.953], [-2.51, 2.678, -6.926], [-0.016, 6.208, -6.924], [-3.762, 1.773, -6.907], [-5.033, 6.226, -6.898], [-6.303, 5.363, -6.909], [-2.496, 6.188, -6.893], [-3.775, 5.344, -6.883], [-1.255, 5.339, -6.868], [-7.541, 3.558, -5.678], [-1.254, 4.43, -5.684], [-6.303, 0.89, -5.669], [-1.267, 0.899, -5.664], [-5.046, 3.555, -5.671], [-2.522, 3.561, -5.659], [-5.038, 0.013, -5.652], [-0.008, 0.009, -5.661], [-6.296, 4.457, -5.659], [-3.782, 4.441, -5.641], [-2.513, 0.001, -5.648], [-3.769, 0.885, -5.647], [-7.554, 2.669, -4.413], [-0.004, 6.228, -4.402], [-6.298, 1.78, -4.408], [-2.511, 2.668, -4.406], [-5.038, 2.667, -4.405], [-2.512, 6.228, -4.401], [-1.254, 1.779, -4.403], [-5.044, 6.226, -4.401], [-1.258, 5.33, -4.406], [-6.302, 5.334, -4.4], [-3.778, 5.345, -4.396], [-3.773, 1.784, -4.402], [0.0, 0.0, -3.147], [-1.259, 4.451, -3.147], [0.0, 3.561, -3.147], [-1.259, 0.89, -3.147], [-5.036, 0.0, -3.147], [-6.294, 4.451, -3.147], [-5.036, 3.561, -3.147], [-6.294, 0.89, -3.147], [-2.518, 0.0, -3.147], [-3.777, 4.451, -3.147], [-2.518, 3.561, -3.147], [-3.777, 0.89, -3.147], [-6.294, 1.78, -1.888], [0.0, 6.231, -1.888], [-6.294, 5.341, -1.888], [0.0, 2.67, -1.888], [-3.777, 1.78, -1.888], [-5.036, 6.231, -1.888], [-3.777, 5.341, -1.888], [-5.036, 2.67, -1.888], [-1.259, 1.78, -1.888], [-2.518, 6.231, -1.888], [-1.259, 5.341, -1.888], [-2.518, 2.67, -1.888], [-5.036, 3.561, -0.629], [-6.294, 0.89, -0.629], [-5.036, 0.0, -0.629], [-6.294, 4.451, -0.629], [-2.518, 3.561, -0.629], [-3.777, 0.89, -0.629], [-2.518, 0.0, -0.629], [-3.777, 4.451, -0.629], [0.0, 3.561, -0.629], [-1.259, 0.89, -0.629], [0.0, 0.0, -0.629], [-1.259, 4.451, -0.629], [-3.777, 5.341, 0.629], [-5.036, 2.67, 0.629], [-3.777, 1.78, 0.629], [-5.036, 6.231, 0.629], [-1.259, 5.341, 0.629], [-2.518, 2.67, 0.629], [-1.259, 1.78, 0.629], [-2.518, 6.231, 0.629], [-6.294, 5.341, 0.629], [-7.553, 2.67, 0.629], [-6.294, 1.78, 0.629], [-7.553, 6.231, 0.629], [-2.518, 0.0, 1.888], [-3.777, 4.451, 1.888], [-2.518, 3.561, 1.888], [-3.777, 0.89, 1.888], [0.0, 0.0, 1.888], [-1.259, 4.451, 1.888], [0.0, 3.561, 1.888], [-1.259, 0.89, 1.888], [-5.036, 0.0, 1.888], [-6.294, 4.451, 1.888], [-5.036, 3.561, 1.888], [-6.294, 0.89, 1.888], [-1.259, 1.78, 3.147], [-2.518, 6.231, 3.147], [-1.259, 5.341, 3.147], [-2.518, 2.67, 3.147], [-6.294, 1.78, 3.147], [-7.553, 6.231, 3.147], [-6.294, 5.341, 3.147], [-7.553, 2.67, 3.147], [-3.777, 1.78, 3.147], [-5.036, 6.231, 3.147], [-3.777, 5.341, 3.147], [-5.036, 2.67, 3.147], [-7.55, 0.011, 4.397], [-5.03, 0.011, 4.402], [-3.784, 4.447, 4.403], [-1.26, 0.895, 4.404], [-2.518, -0.003, 4.406], [-3.773, 0.898, 4.41], [-2.528, 3.548, 4.419], [-1.266, 4.436, 4.407], [-0.01, 3.556, 4.423], [-6.289, 0.908, 4.419], [-5.036, 3.559, 4.417], [-6.301, 4.438, 4.418], [-6.31, 5.351, 5.592], [-7.555, 6.19, 5.642], [-1.268, 5.336, 5.643], [-3.796, 5.352, 5.656], [-2.521, 6.215, 5.662], [-5.069, 6.203, 5.661], [-1.242, 1.78, 5.667], [-3.783, 1.758, 5.698], [-5.035, 2.672, 5.694], [-6.284, 1.81, 5.696], [-2.508, 2.645, 5.707], [-7.542, 2.679, 5.726], [-3.776, 4.427, 6.818], [-7.539, 0.018, 6.829], [-1.229, 0.82, 6.868], [-6.295, 0.865, 6.904], [-3.819, 0.754, 6.921], [-2.499, 7.067, 6.935], [-2.51, 3.638, 6.932], [-5.086, 7.077, 6.94], [-0.058, 3.558, 6.955], [-1.245, 4.481, 6.947], [-4.913, 3.518, 6.994], [-6.528, 5.149, 7.89], [-2.624, 1.778, 8.404], [-5.678, 2.575, 8.744], [-1.806, 5.949, 8.784], [-7.5, 0.819, 8.81], [-3.574, 4.309, 8.861], [-4.684, 6.938, 9.753], [-0.825, 3.399, 10.052], [-7.481, 6.087, 10.776], [-5.598, 4.274, 10.772], [-3.783, 2.482, 10.907], [-1.828, 0.667, 10.925], [-2.787, 5.153, 11.788], [-6.548, 1.593, 11.796], [-5.618, 6.032, 12.726], [-1.835, 2.486, 12.81], [-3.74, 0.678, 12.767], [-7.482, 4.281, 12.778], [-0.894, 6.928, 13.744], [-4.669, 3.377, 13.74], [-5.608, 0.688, 14.686], [-1.841, 4.264, 14.72], [-3.727, 6.031, 14.714], [-7.503, 2.487, 14.705], [-2.788, 1.59, 15.682], [-6.555, 5.157, 15.681], [-5.593, 2.512, 16.603], [-1.856, 6.013, 16.667], [-3.728, 4.258, 16.692], [-7.509, 0.699, 16.592], [-0.923, 3.388, 17.636], [-4.659, 6.922, 17.622]]}, "structure_relaxed_in_r2scan": {"lattice_angstrom": [[0.0, 7.121, 0.0], [-7.553, 0.0, 0.0], [-3.429, -1.791, 30.799]], "species": ["Mo", "Mo", "Mo", "Mo", "Hf", "Hf", "Mo", "Mo", "Mo", "Mo", "Hf", "C", "Hf", "C", "C", "C", "C", "C", "C", "C", "C", "C", "C", "C", "C", "C", "C", "C", "C", "C", "C", "C", "C", "C", "C", "C", "C", "C", "C", "C", "C", "C", "C", "C", "C", "C", "C", "C", "C", "C", "C", "C", "C", "C", "C", "C", "C", "C", "C", "C", "C", "C", "C", "C", "C", "C", "C", "C", "C", "C", "C", "C", "C", "C", "C", "C", "C", "C", "C", "C", "C", "C", "C", "C", "C", "C", "C", "C", "C", "C", "C", "C", "C", "C", "C", "C", "C", "C", "C", "C", "C", "C", "C", "C", "C", "C", "C", "C", "C", "C", "C", "C", "C", "C", "C", "C", "C", "C", "C", "C", "C", "C", "C", "C", "C", "C", "C", "C", "C", "C", "C", "C", "C", "C", "C", "C", "C", "C", "C", "C", "C", "C", "C", "C", "C", "C", "C", "C", "C", "C", "C", "C", "C", "C", "C", "C", "C", "C", "C", "C", "C", "C", "C", "C", "C", "C", "C", "Hf", "Hf", "Mo", "Mo", "Mo", "Mo", "Hf", "Hf", "Mo", "Mo", "Mo", "Mo", "Hf", "Hf", "Mo", "Mo", "Mo", "Mo", "Hf", "Hf", "Mo", "Mo", "Mo", "Mo", "Hf", "Hf", "Mo", "Mo", "Mo", "Mo", "Hf", "Hf"], "cartesian_positions_angstrom": [[-4.153, 0.776, -12.19], [-6.101, 2.576, -12.176], [-0.362, 4.357, -12.096], [-2.269, 6.202, -12.122], [-3.193, 3.516, -11.446], [-7.032, 7.019, -11.083], [-5.915, 4.459, -10.182], [-0.418, 2.568, -10.057], [-2.317, 0.863, -10.058], [-4.22, 5.995, -10.08], [-4.963, 1.884, -9.602], [-2.499, 3.022, -9.472], [-1.387, 5.15, -9.207], [-7.422, 3.483, -8.227], [-6.312, 0.779, -8.215], [-0.02, 7.101, -8.202], [-4.997, 7.067, -8.199], [-2.729, 3.504, -8.176], [-5.052, 3.694, -8.188], [-3.794, 4.533, -8.137], [-1.224, 0.86, -8.121], [-3.714, 0.797, -8.121], [-2.467, 7.128, -8.105], [-6.325, 4.449, -8.098], [-0.004, 2.674, -6.954], [-6.3, 1.76, -6.97], [-1.255, 1.815, -6.952], [-5.042, 2.663, -6.963], [-2.522, 2.691, -6.928], [-0.014, 6.21, -6.929], [-3.771, 1.779, -6.934], [-5.035, 6.223, -6.91], [-6.311, 5.361, -6.913], [-2.495, 6.189, -6.894], [-3.777, 5.352, -6.89], [-1.256, 5.339, -6.87], [-7.548, 3.554, -5.672], [-1.252, 4.438, -5.675], [-6.296, 0.89, -5.68], [-1.263, 0.907, -5.669], [-5.041, 3.559, -5.672], [-2.519, 3.564, -5.66], [-5.04, 0.006, -5.665], [-0.008, 0.016, -5.669], [-6.299, 4.448, -5.662], [-3.78, 4.448, -5.653], [-2.512, 0.011, -5.655], [-3.776, 0.89, -5.662], [-7.549, 2.668, -4.409], [0.001, 6.233, -4.412], [-6.295, 1.778, -4.412], [-2.519, 2.67, -4.407], [-5.038, 2.666, -4.411], [-2.519, 6.229, -4.404], [-1.258, 1.785, -4.405], [-5.037, 6.232, -4.405], [-1.258, 5.34, -4.403], [-6.293, 5.34, -4.406], [-3.781, 5.339, -4.4], [-3.778, 1.78, -4.405], [0.0, 0.0, -3.147], [-1.259, 4.451, -3.147], [0.0, 3.561, -3.147], [-1.259, 0.89, -3.147], [-5.036, 0.0, -3.147], [-6.294, 4.451, -3.147], [-5.036, 3.561, -3.147], [-6.294, 0.89, -3.147], [-2.518, 0.0, -3.147], [-3.777, 4.451, -3.147], [-2.518, 3.561, -3.147], [-3.777, 0.89, -3.147], [-6.294, 1.78, -1.888], [0.0, 6.231, -1.888], [-6.294, 5.341, -1.888], [0.0, 2.67, -1.888], [-3.777, 1.78, -1.888], [-5.036, 6.231, -1.888], [-3.777, 5.341, -1.888], [-5.036, 2.67, -1.888], [-1.259, 1.78, -1.888], [-2.518, 6.231, -1.888], [-1.259, 5.341, -1.888], [-2.518, 2.67, -1.888], [-5.036, 3.561, -0.629], [-6.294, 0.89, -0.629], [-5.036, 0.0, -0.629], [-6.294, 4.451, -0.629], [-2.518, 3.561, -0.629], [-3.777, 0.89, -0.629], [-2.518, 0.0, -0.629], [-3.777, 4.451, -0.629], [0.0, 3.561, -0.629], [-1.259, 0.89, -0.629], [0.0, 0.0, -0.629], [-1.259, 4.451, -0.629], [-3.777, 5.341, 0.629], [-5.036, 2.67, 0.629], [-3.777, 1.78, 0.629], [-5.036, 6.231, 0.629], [-1.259, 5.341, 0.629], [-2.518, 2.67, 0.629], [-1.259, 1.78, 0.629], [-2.518, 6.231, 0.629], [-6.294, 5.341, 0.629], [-7.553, 2.67, 0.629], [-6.294, 1.78, 0.629], [-7.553, 6.231, 0.629], [-2.518, 0.0, 1.888], [-3.777, 4.451, 1.888], [-2.518, 3.561, 1.888], [-3.777, 0.89, 1.888], [0.0, 0.0, 1.888], [-1.259, 4.451, 1.888], [0.0, 3.561, 1.888], [-1.259, 0.89, 1.888], [-5.036, 0.0, 1.888], [-6.294, 4.451, 1.888], [-5.036, 3.561, 1.888], [-6.294, 0.89, 1.888], [-1.259, 1.78, 3.147], [-2.518, 6.231, 3.147], [-1.259, 5.341, 3.147], [-2.518, 2.67, 3.147], [-6.294, 1.78, 3.147], [-7.553, 6.231, 3.147], [-6.294, 5.341, 3.147], [-7.553, 2.67, 3.147], [-3.777, 1.78, 3.147], [-5.036, 6.231, 3.147], [-3.777, 5.341, 3.147], [-5.036, 2.67, 3.147], [-7.55, 0.019, 4.395], [-5.038, 0.011, 4.406], [-3.781, 4.449, 4.397], [-1.257, 0.902, 4.407], [-2.511, 0.001, 4.406], [-3.772, 0.886, 4.413], [-2.524, 3.56, 4.418], [-1.258, 4.446, 4.409], [-0.001, 3.562, 4.408], [-6.293, 0.906, 4.414], [-5.032, 3.554, 4.413], [-6.296, 4.436, 4.411], [-6.296, 5.342, 5.59], [-7.539, 6.202, 5.636], [-1.247, 5.344, 5.652], [-3.789, 5.354, 5.645], [-2.511, 6.209, 5.651], [-5.061, 6.195, 5.662], [-1.25, 1.796, 5.685], [-3.784, 1.758, 5.701], [-5.039, 2.672, 5.693], [-6.29, 1.813, 5.695], [-2.511, 2.662, 5.707], [-7.542, 2.694, 5.712], [-3.766, 4.422, 6.799], [-7.539, 0.037, 6.851], [-1.24, 0.836, 6.87], [-6.284, 0.876, 6.894], [-3.828, 0.72, 6.906], [-2.504, 7.059, 6.916], [-2.496, 3.695, 6.958], [-5.087, 7.078, 6.935], [-0.039, 3.591, 6.928], [-1.226, 4.5, 6.95], [-4.883, 3.485, 6.975], [-6.586, 5.234, 7.896], [-2.733, 1.86, 8.293], [-5.839, 2.644, 8.699], [-1.926, 5.988, 8.833], [-7.575, 0.868, 8.803], [-3.673, 4.469, 8.88], [-4.779, 7.057, 9.778], [-0.944, 3.489, 10.022], [-7.583, 6.186, 10.807], [-5.69, 4.366, 10.769], [-3.864, 2.577, 10.854], [-1.909, 0.778, 10.868], [-2.889, 5.252, 11.76], [-6.645, 1.692, 11.78], [-5.695, 6.13, 12.76], [-1.919, 2.592, 12.801], [-3.823, 0.791, 12.768], [-7.587, 4.373, 12.781], [-0.978, 7.025, 13.75], [-4.756, 3.475, 13.738], [-5.692, 0.794, 14.72], [-1.928, 4.366, 14.738], [-3.811, 6.14, 14.723], [-7.59, 2.583, 14.727], [-2.873, 1.69, 15.72], [-6.633, 5.251, 15.711], [-5.682, 2.593, 16.663], [-1.939, 6.131, 16.691], [-3.813, 4.354, 16.702], [-7.592, 0.805, 16.648], [-1.005, 3.482, 17.669], [-4.748, 7.018, 17.696]]}}, {"contact_face": "(100)", "contact_strains_percent": [0.1, -5.7], "area_angstrom2": 53.8, "formula": "C155Hf16Mo28", "electron_barrier_eV": 4.29, "hole_barrier_eV": 1.0, "interface_energy_J_per_m2": 3.82, "rough_electron_barriers_at_the_semiconductors_upper_and_lower_faces_from_the_field_in_its_middle_eV": [4.39, 4.2], "k_mesh": [6, 4, 1], "largest_force_eV_per_angstrom": 0.216, "relaxation_settled": true, "thickest_mixed_layer_angstrom": 0.4, "contact_atoms": 44, "contact_atoms_over_3.6_angstrom_from_the_semiconductors": 28, "structure_from_the_learned_potential": {"lattice_angstrom": [[5.035, 0.0, 0.0], [0.0, 10.682, 0.0], [-2.538, -1.104, 30.788]], "species": ["Mo", "Mo", "Mo", "Mo", "Hf", "Hf", "Mo", "Mo", "Mo", "Mo", "Hf", "C", "Hf", "C", "C", "C", "C", "C", "C", "C", "C", "C", "C", "C", "C", "C", "C", "C", "C", "C", "C", "C", "C", "C", "C", "C", "C", "C", "C", "C", "C", "C", "C", "C", "C", "C", "C", "C", "C", "C", "C", "C", "C", "C", "C", "C", "C", "C", "C", "C", "C", "C", "C", "C", "C", "C", "C", "C", "C", "C", "C", "C", "C", "C", "C", "C", "C", "C", "C", "C", "C", "C", "C", "C", "C", "C", "C", "C", "C", "C", "C", "C", "C", "C", "C", "C", "C", "C", "C", "C", "C", "C", "C", "C", "C", "C", "C", "C", "C", "C", "C", "C", "C", "C", "C", "C", "C", "C", "C", "C", "C", "C", "C", "C", "C", "C", "C", "C", "C", "C", "C", "C", "C", "C", "C", "C", "C", "C", "C", "C", "C", "C", "C", "C", "C", "C", "C", "C", "C", "C", "C", "C", "C", "C", "C", "C", "C", "C", "C", "C", "C", "C", "C", "C", "C", "C", "C", "Hf", "Hf", "Mo", "Mo", "Mo", "Mo", "Hf", "Hf", "Mo", "Mo", "Mo", "Mo", "Hf", "Hf", "Mo", "Mo", "Mo", "Mo", "Hf", "Hf", "Mo", "Mo", "Mo", "Mo", "Hf", "Hf", "Mo", "Mo", "Mo", "Mo", "Hf", "Hf"], "cartesian_positions_angstrom": [[3.787, 8.421, -11.119], [3.786, 0.448, -10.948], [3.786, 5.638, -10.901], [3.785, 3.105, -10.752], [1.27, 7.112, -10.158], [1.267, 1.724, -9.928], [2.513, 9.751, -9.08], [0.026, 9.755, -9.084], [2.492, 4.398, -8.602], [0.036, 4.395, -8.604], [3.785, 7.143, -8.452], [1.265, 8.156, -8.266], [3.775, 1.529, -7.927], [0.166, 2.884, -6.984], [2.36, 2.89, -6.981], [1.264, 1.858, -6.948], [3.783, 8.982, -6.955], [1.266, 8.902, -6.943], [2.533, 6.109, -6.892], [2.528, 9.804, -6.892], [5.038, 6.114, -6.892], [5.04, 9.802, -6.896], [1.266, 5.309, -6.87], [3.786, 5.261, -6.844], [3.779, 7.978, -5.716], [1.267, 0.923, -5.698], [2.522, 0.03, -5.688], [2.516, 7.1, -5.686], [5.043, 7.105, -5.687], [0.007, 0.036, -5.696], [1.263, 7.981, -5.684], [3.782, 0.888, -5.662], [0.012, 3.562, -5.635], [2.513, 3.564, -5.629], [3.78, 4.412, -5.614], [1.261, 4.461, -5.592], [3.779, 1.772, -4.435], [3.793, 8.891, -4.438], [2.528, 9.779, -4.412], [0.012, 9.792, -4.42], [1.264, 8.891, -4.422], [0.002, 2.658, -4.404], [1.261, 1.787, -4.411], [5.035, 6.238, -4.397], [2.522, 6.231, -4.394], [2.52, 2.656, -4.403], [3.782, 5.341, -4.388], [1.259, 5.36, -4.383], [0.0, 7.121, -3.147], [3.777, 4.451, -3.147], [0.0, 0.0, -3.147], [3.777, 8.011, -3.147], [0.0, 3.561, -3.147], [3.777, 0.89, -3.147], [2.518, 7.121, -3.147], [1.259, 4.451, -3.147], [2.518, 0.0, -3.147], [1.259, 8.011, -3.147], [2.518, 3.561, -3.147], [1.259, 0.89, -3.147], [1.259, 8.902, -1.888], [0.0, 6.231, -1.888], [1.259, 1.78, -1.888], [0.0, 9.792, -1.888], [1.259, 5.341, -1.888], [0.0, 2.67, -1.888], [3.777, 8.902, -1.888], [2.518, 6.231, -1.888], [3.777, 1.78, -1.888], [2.518, 9.792, -1.888], [3.777, 5.341, -1.888], [2.518, 2.67, -1.888], [2.518, 0.0, -0.629], [1.259, 8.011, -0.629], [2.518, 3.561, -0.629], [1.259, 0.89, -0.629], [2.518, 7.121, -0.629], [1.259, 4.451, -0.629], [0.0, 0.0, -0.629], [3.777, 8.011, -0.629], [0.0, 3.561, -0.629], [3.777, 0.89, -0.629], [0.0, 7.121, -0.629], [3.777, 4.451, -0.629], [3.777, 1.78, 0.629], [2.518, 9.792, 0.629], [3.777, 5.341, 0.629], [2.518, 2.67, 0.629], [3.777, 8.902, 0.629], [2.518, 6.231, 0.629], [1.259, 1.78, 0.629], [0.0, 9.792, 0.629], [1.259, 5.341, 0.629], [0.0, 2.67, 0.629], [1.259, 8.902, 0.629], [0.0, 6.231, 0.629], [0.0, 3.561, 1.888], [3.777, 0.89, 1.888], [0.0, 7.121, 1.888], [3.777, 4.451, 1.888], [0.0, 0.0, 1.888], [3.777, 8.011, 1.888], [2.518, 3.561, 1.888], [1.259, 0.89, 1.888], [2.518, 7.121, 1.888], [1.259, 4.451, 1.888], [2.518, 0.0, 1.888], [1.259, 8.011, 1.888], [1.259, 5.341, 3.147], [0.0, 2.67, 3.147], [1.259, 8.902, 3.147], [0.0, 6.231, 3.147], [1.259, 1.78, 3.147], [0.0, 9.792, 3.147], [3.777, 5.341, 3.147], [2.518, 2.67, 3.147], [3.777, 8.902, 3.147], [2.518, 6.231, 3.147], [3.777, 1.78, 3.147], [2.518, 9.792, 3.147], [0.004, 7.116, 4.405], [3.779, 0.895, 4.396], [2.525, 7.116, 4.402], [1.265, 8.01, 4.406], [2.519, 0.003, 4.406], [5.035, -0.001, 4.405], [2.519, 3.562, 4.408], [1.258, 0.894, 4.401], [5.036, 3.565, 4.412], [3.783, 8.012, 4.408], [3.776, 4.452, 4.418], [1.261, 4.45, 4.414], [3.78, 1.791, 5.642], [3.774, 8.902, 5.662], [2.525, 6.226, 5.663], [5.034, 6.231, 5.667], [2.522, 2.677, 5.665], [2.529, 9.792, 5.662], [-0.006, 9.785, 5.66], [1.266, 8.916, 5.666], [1.26, 1.779, 5.662], [0.001, 2.676, 5.662], [3.783, 5.337, 5.691], [1.259, 5.337, 5.686], [1.267, 8.027, 6.87], [3.783, 0.893, 6.866], [2.527, 10.686, 6.901], [5.049, 7.183, 6.911], [1.258, 0.858, 6.899], [2.515, 7.173, 6.909], [5.031, -0.007, 6.901], [3.778, 8.044, 6.938], [2.526, 3.541, 6.96], [5.026, 3.544, 6.953], [3.775, 4.43, 6.988], [1.26, 4.416, 6.968], [2.505, 6.262, 8.11], [0.011, 6.263, 8.109], [1.259, 1.708, 8.146], [3.78, 1.737, 8.149], [3.775, 5.464, 8.175], [2.536, 2.565, 8.178], [1.258, 5.401, 8.179], [5.019, 2.57, 8.177], [3.784, 8.934, 8.194], [4.879, 9.965, 8.234], [2.686, 9.966, 8.233], [1.255, 8.511, 9.142], [1.259, 3.401, 9.759], [2.555, 0.663, 9.898], [4.996, 0.662, 9.902], [2.559, 5.901, 10.155], [4.996, 5.904, 10.156], [3.778, 8.599, 11.108], [3.782, 3.302, 11.381], [1.258, 9.988, 11.956], [1.258, 7.321, 12.098], [1.259, 1.879, 12.178], [1.261, 4.672, 12.307], [3.777, 0.59, 12.991], [3.777, 5.994, 13.102], [-0.002, 8.656, 13.987], [-0.002, 3.273, 14.122], [2.514, 8.655, 13.987], [2.517, 3.271, 14.121], [1.256, 0.614, 15.002], [1.256, 5.986, 15.041], [3.771, 9.975, 15.94], [3.772, 4.626, 16.029], [3.774, 7.334, 15.959], [3.773, 1.932, 16.016], [1.254, 8.671, 16.912], [1.253, 3.276, 17.012], [2.512, 5.955, 17.886], [2.512, 0.648, 17.954], [-0.005, 5.954, 17.887], [-0.009, 0.648, 17.955], [3.77, 8.685, 18.84], [3.77, 3.26, 19.004]]}, "structure_relaxed_in_r2scan": {"lattice_angstrom": [[5.035, 0.0, 0.0], [0.0, 10.682, 0.0], [-2.519, -1.186, 30.809]], "species": ["Mo", "Mo", "Mo", "Mo", "Hf", "Hf", "Mo", "Mo", "Mo", "Mo", "Hf", "C", "Hf", "C", "C", "C", "C", "C", "C", "C", "C", "C", "C", "C", "C", "C", "C", "C", "C", "C", "C", "C", "C", "C", "C", "C", "C", "C", "C", "C", "C", "C", "C", "C", "C", "C", "C", "C", "C", "C", "C", "C", "C", "C", "C", "C", "C", "C", "C", "C", "C", "C", "C", "C", "C", "C", "C", "C", "C", "C", "C", "C", "C", "C", "C", "C", "C", "C", "C", "C", "C", "C", "C", "C", "C", "C", "C", "C", "C", "C", "C", "C", "C", "C", "C", "C", "C", "C", "C", "C", "C", "C", "C", "C", "C", "C", "C", "C", "C", "C", "C", "C", "C", "C", "C", "C", "C", "C", "C", "C", "C", "C", "C", "C", "C", "C", "C", "C", "C", "C", "C", "C", "C", "C", "C", "C", "C", "C", "C", "C", "C", "C", "C", "C", "C", "C", "C", "C", "C", "C", "C", "C", "C", "C", "C", "C", "C", "C", "C", "C", "C", "C", "C", "C", "C", "C", "C", "Hf", "Hf", "Mo", "Mo", "Mo", "Mo", "Hf", "Hf", "Mo", "Mo", "Mo", "Mo", "Hf", "Hf", "Mo", "Mo", "Mo", "Mo", "Hf", "Hf", "Mo", "Mo", "Mo", "Mo", "Hf", "Hf", "Mo", "Mo", "Mo", "Mo", "Hf", "Hf"], "cartesian_positions_angstrom": [[3.778, 8.499, -11.088], [3.778, 0.487, -10.901], [3.778, 5.722, -10.917], [3.778, 3.122, -10.787], [1.26, 7.175, -10.132], [1.26, 1.791, -9.938], [2.488, 9.816, -9.032], [0.033, 9.816, -9.032], [2.487, 4.391, -8.732], [0.033, 4.391, -8.732], [3.778, 7.17, -8.419], [1.26, 8.16, -8.219], [3.778, 1.642, -7.863], [0.436, 2.916, -7.023], [2.083, 2.916, -7.023], [1.26, 1.654, -7.001], [3.778, 8.977, -6.927], [1.26, 8.915, -6.909], [2.516, 6.168, -6.852], [2.532, 9.781, -6.846], [5.038, 6.168, -6.851], [5.024, 9.781, -6.847], [1.259, 5.387, -6.888], [3.777, 5.306, -6.898], [3.776, 7.996, -5.67], [1.26, 0.873, -5.685], [2.527, 0.019, -5.662], [2.52, 7.125, -5.663], [5.033, 7.124, -5.662], [-0.005, 0.018, -5.662], [1.259, 7.988, -5.639], [3.779, 0.898, -5.673], [0.043, 3.576, -5.666], [2.474, 3.572, -5.664], [3.775, 4.394, -5.68], [1.26, 4.497, -5.606], [3.773, 1.784, -4.434], [3.776, 8.91, -4.411], [2.515, 9.792, -4.401], [0.001, 9.791, -4.4], [1.259, 8.902, -4.403], [0.002, 2.665, -4.422], [1.253, 1.78, -4.419], [5.028, 6.228, -4.391], [2.522, 6.23, -4.392], [2.507, 2.661, -4.419], [3.774, 5.327, -4.408], [1.258, 5.369, -4.383], [0.0, 7.121, -3.147], [3.777, 4.451, -3.147], [0.0, 0.0, -3.147], [3.777, 8.011, -3.147], [0.0, 3.561, -3.147], [3.777, 0.89, -3.147], [2.518, 7.121, -3.147], [1.259, 4.451, -3.147], [2.518, 0.0, -3.147], [1.259, 8.011, -3.147], [2.518, 3.561, -3.147], [1.259, 0.89, -3.147], [1.259, 8.902, -1.888], [0.0, 6.231, -1.888], [1.259, 1.78, -1.888], [0.0, 9.792, -1.888], [1.259, 5.341, -1.888], [0.0, 2.67, -1.888], [3.777, 8.902, -1.888], [2.518, 6.231, -1.888], [3.777, 1.78, -1.888], [2.518, 9.792, -1.888], [3.777, 5.341, -1.888], [2.518, 2.67, -1.888], [2.518, 0.0, -0.629], [1.259, 8.011, -0.629], [2.518, 3.561, -0.629], [1.259, 0.89, -0.629], [2.518, 7.121, -0.629], [1.259, 4.451, -0.629], [0.0, 0.0, -0.629], [3.777, 8.011, -0.629], [0.0, 3.561, -0.629], [3.777, 0.89, -0.629], [0.0, 7.121, -0.629], [3.777, 4.451, -0.629], [3.777, 1.78, 0.629], [2.518, 9.792, 0.629], [3.777, 5.341, 0.629], [2.518, 2.67, 0.629], [3.777, 8.902, 0.629], [2.518, 6.231, 0.629], [1.259, 1.78, 0.629], [0.0, 9.792, 0.629], [1.259, 5.341, 0.629], [0.0, 2.67, 0.629], [1.259, 8.902, 0.629], [0.0, 6.231, 0.629], [0.0, 3.561, 1.888], [3.777, 0.89, 1.888], [0.0, 7.121, 1.888], [3.777, 4.451, 1.888], [0.0, 0.0, 1.888], [3.777, 8.011, 1.888], [2.518, 3.561, 1.888], [1.259, 0.89, 1.888], [2.518, 7.121, 1.888], [1.259, 4.451, 1.888], [2.518, 0.0, 1.888], [1.259, 8.011, 1.888], [1.259, 5.341, 3.147], [0.0, 2.67, 3.147], [1.259, 8.902, 3.147], [0.0, 6.231, 3.147], [1.259, 1.78, 3.147], [0.0, 9.792, 3.147], [3.777, 5.341, 3.147], [2.518, 2.67, 3.147], [3.777, 8.902, 3.147], [2.518, 6.231, 3.147], [3.777, 1.78, 3.147], [2.518, 9.792, 3.147], [0.002, 7.118, 4.407], [3.778, 0.892, 4.394], [2.517, 7.119, 4.406], [1.259, 8.017, 4.404], [2.52, 0.003, 4.406], [5.036, 0.002, 4.406], [2.51, 3.563, 4.408], [1.26, 0.888, 4.406], [5.041, 3.562, 4.408], [3.777, 8.005, 4.408], [3.776, 4.443, 4.411], [1.258, 4.454, 4.41], [3.778, 1.805, 5.637], [3.78, 8.9, 5.666], [2.522, 6.222, 5.663], [5.033, 6.221, 5.664], [2.517, 2.673, 5.664], [2.528, 9.788, 5.666], [-0.005, 9.788, 5.666], [1.262, 8.916, 5.672], [1.262, 1.768, 5.672], [0.005, 2.671, 5.664], [3.777, 5.331, 5.677], [1.26, 5.335, 5.679], [1.26, 8.033, 6.887], [3.779, 0.926, 6.856], [2.564, 10.686, 6.911], [5.055, 7.16, 6.898], [1.261, 0.838, 6.942], [2.501, 7.16, 6.899], [4.994, 0.004, 6.911], [3.778, 8.002, 6.928], [2.524, 3.549, 6.951], [5.034, 3.547, 6.951], [3.78, 4.431, 6.987], [1.26, 4.419, 6.96], [2.502, 6.251, 8.09], [0.02, 6.251, 8.089], [1.261, 1.702, 8.184], [3.778, 1.773, 8.141], [3.778, 5.457, 8.151], [2.55, 2.584, 8.161], [1.261, 5.387, 8.167], [5.007, 2.583, 8.161], [3.779, 8.772, 8.252], [4.645, 10.002, 8.247], [2.912, 10.001, 8.248], [1.258, 8.596, 9.075], [1.26, 3.427, 9.687], [2.543, 0.666, 9.964], [5.012, 0.666, 9.963], [2.576, 5.962, 10.163], [4.979, 5.962, 10.162], [3.777, 8.589, 11.034], [3.778, 3.288, 11.314], [1.259, 9.973, 11.953], [1.259, 7.299, 12.07], [1.259, 1.912, 12.163], [1.259, 4.675, 12.28], [3.777, 0.569, 12.959], [3.777, 5.994, 13.09], [-0.001, 8.647, 13.98], [-0.006, 3.263, 14.109], [2.519, 8.647, 13.98], [2.524, 3.263, 14.109], [1.259, 0.6, 14.989], [1.259, 5.97, 15.043], [3.777, 9.969, 15.957], [3.777, 4.611, 16.026], [3.776, 7.314, 15.963], [3.777, 1.926, 16.025], [1.259, 8.655, 16.918], [1.259, 3.258, 17.026], [2.519, 5.938, 17.904], [2.516, 0.622, 17.968], [-0.001, 5.938, 17.905], [0.002, 0.622, 17.968], [3.777, 8.663, 18.88], [3.776, 3.23, 19.038]]}}, {"contact_face": "(110)", "contact_strains_percent": [-5.7, -5.7], "area_angstrom2": 35.9, "formula": "C106Hf10Mo18", "electron_barrier_eV": 4.37, "hole_barrier_eV": 0.92, "interface_energy_J_per_m2": 3.64, "k_mesh": [6, 4, 1], "largest_force_eV_per_angstrom": 0.317, "relaxation_settled": true, "thickest_mixed_layer_angstrom": 0.0, "contact_atoms": 28, "contact_atoms_over_3.6_angstrom_from_the_semiconductors": 16, "structure_from_the_learned_potential": {"lattice_angstrom": [[5.035, 0.0, 0.0], [0.0, 7.121, 0.0], [1.341, -0.0, 30.232]], "species": ["Mo", "Mo", "Hf", "Hf", "Mo", "Mo", "Hf", "Hf", "Mo", "Mo", "C", "C", "C", "C", "C", "C", "C", "C", "C", "C", "C", "C", "C", "C", "C", "C", "C", "C", "C", "C", "C", "C", "C", "C", "C", "C", "C", "C", "C", "C", "C", "C", "C", "C", "C", "C", "C", "C", "C", "C", "C", "C", "C", "C", "C", "C", "C", "C", "C", "C", "C", "C", "C", "C", "C", "C", "C", "C", "C", "C", "C", "C", "C", "C", "C", "C", "C", "C", "C", "C", "C", "C", "C", "C", "C", "C", "C", "C", "C", "C", "C", "C", "C", "C", "C", "C", "C", "C", "C", "C", "C", "C", "C", "C", "C", "C", "C", "C", "C", "C", "C", "C", "C", "C", "C", "C", "Mo", "Mo", "Hf", "Hf", "Mo", "Mo", "Hf", "Hf", "Mo", "Mo", "Mo", "Mo", "Mo", "Hf", "Mo", "Hf", "Mo", "Mo"], "cartesian_positions_angstrom": [[0.633, 5.196, -12.955], [3.14, 5.238, -12.934], [4.342, 2.557, -12.932], [1.802, 0.785, -12.882], [4.358, 7.008, -11.53], [1.884, 3.406, -11.515], [4.598, 4.333, -10.217], [2.097, 5.929, -10.023], [0.27, 1.64, -9.897], [2.74, 1.806, -9.882], [4.977, 6.564, -9.608], [1.256, 4.364, -8.257], [5.01, 0.044, -8.222], [2.518, 3.513, -8.204], [0.004, 3.515, -8.184], [2.518, 0.087, -8.177], [3.742, 4.39, -8.173], [3.778, 0.934, -8.124], [1.281, 0.93, -8.11], [1.249, 5.338, -6.988], [3.766, 5.343, -6.959], [2.518, 6.237, -6.96], [-0.009, 6.215, -6.955], [-0.0, 2.669, -6.897], [2.517, 2.663, -6.905], [3.782, 1.798, -6.893], [1.259, 1.795, -6.881], [1.258, 4.464, -5.68], [3.776, 4.458, -5.667], [5.04, 3.577, -5.659], [5.032, 7.117, -5.676], [2.512, 7.114, -5.664], [2.513, 3.573, -5.657], [3.773, 0.886, -5.651], [1.253, 0.888, -5.644], [1.262, 5.345, -4.41], [5.037, 2.68, -4.398], [0.004, 6.23, -4.411], [2.516, 6.229, -4.408], [2.514, 2.677, -4.4], [3.778, 5.349, -4.398], [1.257, 1.782, -4.392], [3.778, 1.784, -4.396], [0.0, 0.0, -3.147], [3.777, 4.451, -3.147], [0.0, 3.561, -3.147], [3.777, 0.89, -3.147], [2.518, 0.0, -3.147], [1.259, 4.451, -3.147], [2.518, 3.561, -3.147], [1.259, 0.89, -3.147], [1.259, 1.78, -1.888], [0.0, 6.231, -1.888], [1.259, 5.341, -1.888], [0.0, 2.67, -1.888], [3.777, 1.78, -1.888], [2.518, 6.231, -1.888], [3.777, 5.341, -1.888], [2.518, 2.67, -1.888], [2.518, 3.561, -0.629], [1.259, 0.89, -0.629], [2.518, 0.0, -0.629], [1.259, 4.451, -0.629], [0.0, 3.561, -0.629], [3.777, 0.89, -0.629], [0.0, 0.0, -0.629], [3.777, 4.451, -0.629], [3.777, 5.341, 0.629], [2.518, 2.67, 0.629], [3.777, 1.78, 0.629], [2.518, 6.231, 0.629], [1.259, 5.341, 0.629], [0.0, 2.67, 0.629], [1.259, 1.78, 0.629], [0.0, 6.231, 0.629], [0.0, 0.0, 1.888], [3.777, 4.451, 1.888], [0.0, 3.561, 1.888], [3.777, 0.89, 1.888], [2.518, 0.0, 1.888], [1.259, 4.451, 1.888], [2.518, 3.561, 1.888], [1.259, 0.89, 1.888], [1.259, 1.78, 3.147], [0.0, 6.231, 3.147], [1.259, 5.341, 3.147], [0.0, 2.67, 3.147], [3.777, 1.78, 3.147], [2.518, 6.231, 3.147], [3.777, 5.341, 3.147], [2.518, 2.67, 3.147], [3.777, 0.891, 4.393], [1.263, 0.883, 4.39], [2.52, 3.568, 4.397], [2.523, 7.113, 4.402], [5.04, 3.571, 4.402], [1.262, 4.459, 4.404], [5.035, 7.109, 4.417], [3.78, 4.453, 4.412], [3.78, 1.799, 5.627], [1.256, 1.796, 5.622], [2.518, 2.661, 5.639], [5.041, 2.665, 5.641], [2.52, 6.215, 5.681], [5.039, 6.202, 5.707], [1.272, 5.335, 5.702], [3.777, 5.336, 5.713], [3.749, 0.92, 6.846], [1.259, 0.93, 6.852], [2.513, 0.068, 6.905], [1.296, 4.386, 6.922], [5.034, 3.521, 6.924], [2.517, 3.507, 6.941], [0.026, 0.041, 6.971], [3.776, 4.364, 6.987], [0.05, 6.562, 8.354], [2.297, 1.796, 8.613], [4.768, 1.635, 8.632], [2.941, 5.934, 8.774], [0.435, 4.336, 8.961], [3.147, 3.403, 10.254], [0.682, 7.01, 10.27], [3.239, 0.786, 11.622], [0.694, 2.557, 11.668], [1.898, 5.242, 11.676], [4.404, 5.194, 11.694], [0.69, 6.999, 13.073], [3.181, 3.445, 13.084], [1.933, 1.658, 14.483], [3.188, 6.128, 14.485], [4.449, 1.659, 14.485], [0.671, 4.326, 14.484], [3.196, 3.445, 15.883], [0.653, 7.0, 15.896]]}, "structure_relaxed_in_r2scan": {"lattice_angstrom": [[5.035, 0.0, 0.0], [0.0, 7.121, 0.0], [1.355, 0.004, 30.314]], "species": ["Mo", "Mo", "Hf", "Hf", "Mo", "Mo", "Hf", "Hf", "Mo", "Mo", "C", "C", "C", "C", "C", "C", "C", "C", "C", "C", "C", "C", "C", "C", "C", "C", "C", "C", "C", "C", "C", "C", "C", "C", "C", "C", "C", "C", "C", "C", "C", "C", "C", "C", "C", "C", "C", "C", "C", "C", "C", "C", "C", "C", "C", "C", "C", "C", "C", "C", "C", "C", "C", "C", "C", "C", "C", "C", "C", "C", "C", "C", "C", "C", "C", "C", "C", "C", "C", "C", "C", "C", "C", "C", "C", "C", "C", "C", "C", "C", "C", "C", "C", "C", "C", "C", "C", "C", "C", "C", "C", "C", "C", "C", "C", "C", "C", "C", "C", "C", "C", "C", "C", "C", "C", "C", "Mo", "Mo", "Hf", "Hf", "Mo", "Mo", "Hf", "Hf", "Mo", "Mo", "Mo", "Mo", "Mo", "Hf", "Mo", "Hf", "Mo", "Mo"], "cartesian_positions_angstrom": [[0.623, 5.207, -12.981], [3.136, 5.232, -12.968], [4.355, 2.536, -12.913], [1.822, 0.779, -12.847], [4.386, 7.015, -11.521], [1.911, 3.407, -11.531], [4.601, 4.378, -10.247], [2.101, 5.91, -9.983], [0.307, 1.7, -9.885], [2.757, 1.848, -9.881], [4.974, 6.581, -9.601], [1.257, 4.365, -8.236], [5.03, 0.049, -8.197], [2.519, 3.508, -8.188], [0.002, 3.528, -8.19], [2.535, 0.07, -8.165], [3.735, 4.391, -8.174], [3.784, 0.919, -8.1], [1.3, 0.918, -8.106], [1.257, 5.332, -6.982], [3.776, 5.334, -6.963], [2.522, 6.217, -6.939], [0.003, 6.21, -6.948], [-0.002, 2.664, -6.911], [2.52, 2.655, -6.899], [3.784, 1.798, -6.89], [1.259, 1.795, -6.887], [1.26, 4.46, -5.676], [3.782, 4.459, -5.665], [5.04, 3.577, -5.676], [5.043, 7.118, -5.674], [2.521, 7.123, -5.668], [2.52, 3.576, -5.666], [3.787, 0.888, -5.651], [1.261, 0.89, -5.648], [1.26, 5.342, -4.41], [5.037, 2.677, -4.41], [0.003, 6.229, -4.413], [2.52, 6.229, -4.411], [2.518, 2.673, -4.404], [3.78, 5.343, -4.406], [1.259, 1.782, -4.398], [3.779, 1.782, -4.399], [0.0, 0.0, -3.147], [3.777, 4.451, -3.147], [0.0, 3.561, -3.147], [3.777, 0.89, -3.147], [2.518, 0.0, -3.147], [1.259, 4.451, -3.147], [2.518, 3.561, -3.147], [1.259, 0.89, -3.147], [1.259, 1.78, -1.888], [0.0, 6.231, -1.888], [1.259, 5.341, -1.888], [0.0, 2.67, -1.888], [3.777, 1.78, -1.888], [2.518, 6.231, -1.888], [3.777, 5.341, -1.888], [2.518, 2.67, -1.888], [2.518, 3.561, -0.629], [1.259, 0.89, -0.629], [2.518, 0.0, -0.629], [1.259, 4.451, -0.629], [0.0, 3.561, -0.629], [3.777, 0.89, -0.629], [0.0, 0.0, -0.629], [3.777, 4.451, -0.629], [3.777, 5.341, 0.629], [2.518, 2.67, 0.629], [3.777, 1.78, 0.629], [2.518, 6.231, 0.629], [1.259, 5.341, 0.629], [0.0, 2.67, 0.629], [1.259, 1.78, 0.629], [0.0, 6.231, 0.629], [0.0, 0.0, 1.888], [3.777, 4.451, 1.888], [0.0, 3.561, 1.888], [3.777, 0.89, 1.888], [2.518, 0.0, 1.888], [1.259, 4.451, 1.888], [2.518, 3.561, 1.888], [1.259, 0.89, 1.888], [1.259, 1.78, 3.147], [0.0, 6.231, 3.147], [1.259, 5.341, 3.147], [0.0, 2.67, 3.147], [3.777, 1.78, 3.147], [2.518, 6.231, 3.147], [3.777, 5.341, 3.147], [2.518, 2.67, 3.147], [3.776, 0.886, 4.392], [1.257, 0.883, 4.392], [2.52, 3.57, 4.409], [2.517, 7.12, 4.405], [5.033, 3.574, 4.408], [1.258, 4.453, 4.409], [5.033, 7.114, 4.412], [3.778, 4.457, 4.421], [3.776, 1.795, 5.628], [1.254, 1.794, 5.629], [2.517, 2.656, 5.644], [5.038, 2.665, 5.649], [2.512, 6.228, 5.683], [5.037, 6.214, 5.695], [1.266, 5.338, 5.7], [3.775, 5.343, 5.72], [3.74, 0.922, 6.849], [1.25, 0.924, 6.843], [2.502, 0.081, 6.906], [1.302, 4.397, 6.912], [5.034, 3.537, 6.926], [2.515, 3.512, 6.93], [0.008, 0.055, 6.942], [3.775, 4.371, 6.973], [0.063, 6.587, 8.342], [2.28, 1.85, 8.622], [4.729, 1.706, 8.626], [2.937, 5.917, 8.725], [0.436, 4.383, 8.984], [3.125, 3.413, 10.27], [0.651, 7.02, 10.261], [3.214, 0.784, 11.586], [0.681, 2.542, 11.652], [1.9, 5.237, 11.708], [4.413, 5.211, 11.72], [0.69, 7.022, 13.1], [3.192, 3.434, 13.117], [1.938, 1.659, 14.517], [3.195, 6.107, 14.527], [4.453, 1.659, 14.536], [0.678, 4.341, 14.527], [3.198, 3.433, 15.936], [0.666, 7.021, 15.952]]}}], "notes_on_the_results": {"notes": ["the search could add or remove atoms at the chemical potentials given, as if from a reservoir, and the interface energy includes what that gained; had the two crystals been their only source, with pure elements left over, the same cells would give 3.77 J/m², or less if those elements reacted in turn"]}, "run_times": ["structure search with the learned potential PET-MAD, 3 runs (134 to 199 atoms): 566 to 814 s each on 16 vCPUs (Intel Xeon).", "r²SCAN relaxation in our DFT code, 3 runs (134 to 199 atoms): 384 to 778 s each on 16 vCPUs (AMD EPYC, Intel Xeon).", "r²SCAN single point in our DFT code (199 atoms): 604 s on 16 vCPUs (AMD EPYC).", "r²SCAN single point in our DFT code, 2 runs (134 to 199 atoms): 97 to 237 s each on 16 vCPUs (AMD EPYC, Intel Xeon)."]}